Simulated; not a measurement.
{"formula": "Ba3Fe2InO8", "space_group": "P-3m1", "property": "electric field gradients and quadrupole couplings", "method": {"name": "r²SCAN+U (U = 2.5 eV on Fe)", "program": "dft", "known_error": "In our tests on 74 crystals, none a known magnet or with a U, 83 quadrupole couplings lay typically 10% from the measured ones, but small ones can be far off, and in four salts with nearly degenerate d orbitals Fe's Mössbauer splittings were mostly 1.6 to 3 times too large."}, "notes": ["The gradients are for atoms at rest. Vzz is the tensor's principal value of largest size. A coupling is the size of eQVzz/h, for the isotope's tabulated quadrupole moment Q (Stone, IAEA, INDC(NDS)-0833, 2021). A site's number counts its element's sites in the structure's order.", "Spin–orbit coupling is left out, which can move the gradients at and beside In. In our tests it moved some heavy elements' by next to nothing, and Bi's in Bi₂Se₃ by over half.", "The remaining notes are on the crystal's structure and ground state.", "In our tests on oxides, the gap in r²SCAN with a U missed measured ones by 0.5 eV on average, and was about as often too wide as too narrow.", "r²SCAN+U can choose the wrong magnetic order, or give one to a crystal that really has none."], "caution": "The crystal's structure or ground state is in some doubt; see the notes after the results.", "values": {"sites": {"Ba1": {"Vzz_1e21_V_per_m2": -13.2, "asymmetry": 0.19, "isotope": "137Ba", "quadrupole_coupling_size_MHz": 75.4, "highest_NQR_line_MHz": 37.9}, "Ba2": {"Vzz_1e21_V_per_m2": -5.95, "asymmetry": 0.14, "isotope": "137Ba", "quadrupole_coupling_size_MHz": 34.0, "highest_NQR_line_MHz": 17.0}, "Fe": {"Vzz_1e21_V_per_m2": -6.36, "asymmetry": 0.4}, "In": {"Vzz_1e21_V_per_m2": -3.07, "asymmetry": 0.13, "Vzz_axis": "at 49° to its shortest bond (to O)", "isotope": "115In", "quadrupole_coupling_size_MHz": 57.3, "highest_NQR_line_MHz": 9.53}, "O1": {"Vzz_1e21_V_per_m2": 3.63, "asymmetry": 0.32, "isotope": "17O", "quadrupole_coupling_size_MHz": 2.25, "highest_NQR_line_MHz": 0.661}, "O2": {"Vzz_1e21_V_per_m2": 8.21, "asymmetry": 0.11, "isotope": "17O", "quadrupole_coupling_size_MHz": 5.08, "highest_NQR_line_MHz": 1.52}}}, "structure": {"cell": {"a": 5.861, "c": 7.47}, "sites": [["Ba", "1a", 0, 0, 0], ["Ba", "2d", "1/3", "2/3", 0.3448], ["Fe", "2d", "1/3", "2/3", 0.7815], ["In", "1b", 0, 0, 0.5], ["O", "2d", "1/3", "2/3", 0.0176], ["O", "6i", 0.1666, 0.8334, 0.6782]], "relaxed_in": "r²SCAN+U (U = 2.5 eV on Fe)", "starting_structure": "a calculated one from the Alexandria database"}, "ground_state": {"method": "r²SCAN+U", "program": "dft", "energy_above_hull_meV_per_atom": 74, "magnetic_order": "antiferromagnetic"}, "notes_on_the_results": {"notes": ["By Löwdin's projections, In's p orbital along the axis of Vzz holds 0.42 electrons, and the two across it 0.42 each on average. These counts move charge from anions to cations, so they compare only between sites with like neighbours, and to about 0.03 electron. In our tests an imbalance of under 0.2 electron followed the gradient poorly.", "The gradients are those of the magnetic state, whose order, uneven filling of the orbitals or slight distortion can give a site a gradient or an asymmetry that the structure's symmetry forbids. Where it makes a site's atoms differ, the largest is given. Vzz runs from +5.06 to +8.21 at O2. An NQR line leaves out the hyperfine field of that order, which would split it.", "The remaining notes are on the crystal's structure and ground state.", "In its magnetic order, a distortion strains the crystal by up to 1.1% and shifts atoms by up to 0.07 Å, which is averaged out in the structure that is given.", "The electrons with a U may settle in several states, and this is the lowest that a search found in this cell."]}, "run_times": {"this_property": ["r²SCAN+U single point with electric field gradients, 2 runs (28 atoms, spin-polarised): 55 s (120 k-points) and 94 s (224 k-points) on 16 vCPUs (AMD EPYC).", "r²SCAN+U single point (28 atoms, 288 k-points, spin-polarised): 2.1 min on 16 vCPUs (AMD EPYC).", "Together these used 73 vCPU-minutes."]}}